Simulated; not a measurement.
{"subject": "Diffusion of one Ga adatom on Ta(110)", "series": ["Adatoms on Ta(110), in which the adatom changes", "Ga adatoms on metals' bcc (110) faces, in which the substrate's metal changes"], "substrate": "The cell has Ta₆₄ and one adatom, in 11.41 × 11.41 Å at 109°, and is 22.5 Å high. It was cut from the bcc crystal (a = 3.294 Å in r²SCAN+rVV10), with close-packed rows along x, and its lowest 32 atoms are held. The clean slab was relaxed in each semilocal method, also from one random shake, which found nothing lower by over 0.02 eV. No other reconstruction was tried, whatever the real face does.", "method": {"r²SCAN+rVV10": "Plane-wave PAW in the DFT code, with a cutoff of 450 eV (the middle of a smooth one), 3 × 3 k-points centred on Γ, Gaussian smearing of 0.15 eV extrapolated to zero, and a dipole correction. Sites and saddles were run without spin, unless a test of each found a lower magnetic state. Each site and saddle is converged to 0.03 eV/Å on DFT's own forces, and each saddle's DFT curvature along its path is negative or nearly zero, unless a doubt says otherwise. Forces had an SCF tolerance of 1e-6 eV an atom, which is looser than the default. Each energy had the default, and the program's search for lower electronic states.", "PBEsol": "Converged in the same way at its own lattice constant (-0.4%), with a cutoff of 420 eV. Its points began at r²SCAN+rVV10's, and it had no search of its own for other sites or paths.", "RPBE": "Converged in the same way at its own lattice constant (+1.4%), with a cutoff of 420 eV. Its points began at r²SCAN+rVV10's, and it had no search of its own for other sites or paths.", "search": "The learned potential PET-MAD-S v1.6.0, corrected to this case's 16 r²SCAN+rVV10 points, proposed the structures. From 6 unlike places it found 1 site and traced 2 paths between sites, and 1 exchange with one surface atom, of which DFT followed the lowest if it came within about 0.6 eV of the hops. Every energy here is DFT's, but which sites a saddle joins, and the stability of each point in other directions, rest on that corrected potential. An exchange that DFT didn't follow can still end far below the adatom's lowest site.", "left_out": "The energies have no zero-point or thermal part, and no spin–orbit coupling. The cell is neutral, and the surface has no defects but those named."}, "known_errors": ["Against 87 measured barriers on flat faces, mostly of metals, r²SCAN+rVV10's median error is 26% (0.08 eV), more often too high than too low, which misses our mark of 20%. Between cases that share an adatom or a substrate and differ by over 0.1 eV, it has the right order in 169 of 186 pairs, with a mean error of 47% of the mean difference. The measurements have errors too, and those of different laboratories sometimes differ severalfold. On the 67 that all three have, the median errors are 25% in r²SCAN+rVV10, 26% in PBEsol and 19% in RPBE.", "Against 26 measured adsorption energies of metal atoms, nearly all on metals, r²SCAN+rVV10's median error is 26% (0.53 eV; always guessing the measured median gives 15%), and it binds too strongly in 21. That misses our mark of 10%.", "A harder search from other starts, begun on another potential, was made for 24 random cases of this sort. It changed none of 31 barriers by over 0.03 eV, and 2 more had a value in only one of the searches. Rearranged structures are only met by chance, and it met one over 0.1 eV below the usual search's lowest in 1 of those cases. In one its lowest site was 1.6 eV (20%) higher.", "In 15 random cases on flat metals, two more layers with a finer k-mesh and more vacuum changed barriers by a mean of 0.01 eV (2% of their mean size) and at most 0.03 eV, and adsorption energies by a mean of 0.04 eV (1% or less of their mean size) and at most 0.14 eV. In 1 case the larger cell gave no barrier. In one more the two cells' lowest sites were unlike structures, 2.8 eV apart.", "In 11 random cases on flat metals, a wider cell changed barriers by a mean of 0.01 eV (3% of their mean size) and at most 0.07 eV, and adsorption energies by a mean of 0.04 eV (1% of their mean size) and at most 0.11 eV. In one more the two cells' lowest sites were unlike structures, 1.1 eV apart."], "meanings": "An adsorption energy is from the clean slab and the free atom, and is negative where the atom binds. A barrier for hopping is the highest saddle on the lowest route that was found from the adatom's lowest site to a copy of it, less that site's energy. A structure counts as rearranged, and not as a site, if an atom of the slab has left its place, or if the adatom lies over 2 Å below where it would touch the slab from above (by covalent radii).", "energies_eV": {"barrier for hopping, in the easiest direction": {"r²SCAN+rVV10": 0.406, "PBEsol": 0.393, "RPBE": 0.308}, "adsorption energy": {"r²SCAN+rVV10": -3.696, "PBEsol": -3.625, "RPBE": -2.871}}, "agreement_between_methods": ["The barrier for hopping spans 0.098 eV among these 3 methods, or 27% of their mean size.", "The adsorption energy spans 0.825 eV among these 3 methods, or 24% of their mean size.", "They agree on the sign of each energy that more than one of them gives."], "rates_per_second": {"about": "At 25, 100, 250 and 400 °C, for crossing one copy of that saddle from the site that its barrier counts from, by transition-state theory with no tunnelling or recrossing. Every method takes r²SCAN+rVV10's prefactors, which treat the adatom alone, on a held slab, as a quantum harmonic oscillator. The prefactors haven't been checked against measurements, and an error of 0.1 eV in a barrier changes a rate 49-fold at 25 °C and 5.6-fold at 400 °C.", "hopping, in the easiest direction": {"prefactor": "3.8e12, 3.8e12, 3.8e12, 3.8e12 (from vibrations of 2.2, 4.5 and 5.1 THz at the site, and 2.8 and 4.8 THz across the saddle)", "r²SCAN+rVV10": "5.3e5, 1.3e7, 4.6e8, 3.4e9", "PBEsol": "8.7e5, 1.9e7, 6.2e8, 4.3e9", "RPBE": "2.4e7, 2.6e8, 4.1e9, 1.9e10", "fastest_over_slowest": "45, 21, 8.8, 5.4"}}, "routes_in_r²SCAN+rVV10": {"barrier for hopping, in the easiest direction": "Routes of this height span the whole plane. On the corrected potential one of them has 1 move, of 2.9 Å, and advances by (-2.9, 0.0) Å."}, "sites_and_saddles_in_r²SCAN+rVV10": {"lowest site": {"place": "a long bridge (the lattice's own site)", "nearest_neighbours_A": "2 Ta at 2.58, 2 Ta at 2.89", "height_over_the_clean_slab's_outermost_atom_A": 1.8, "most_displaced_atom_of_the_slab": "Ta, by 0.19 Å", "adatom's_Bader_charge_e": -0.43, "adatom's_Hirshfeld_moment_muB": 0.0, "change_in_the_work_function_eV": -0.13, "atoms_around_the_adatom_A": "Ga 0.00 0.00 0.00; Ta -1.07 -1.50 -1.80; Ta 1.06 1.51 -1.80; Ta 1.89 -1.34 -1.73; Ta -1.89 1.34 -1.73; Ta 0.00 0.00 -3.99"}, "saddle of the hop": {"energy_over_the_lowest_site_eV": 0.406, "place": "a short bridge", "nearest_neighbours_A": "2 Ta at 2.61", "height_over_the_clean_slab's_outermost_atom_A": 2.06, "most_displaced_atom_of_the_slab": "Ta, by 0.12 Å", "adatom's_Bader_charge_e": -0.26, "adatom's_Hirshfeld_moment_muB": 0.0, "change_in_the_work_function_eV": -0.21, "adatom's_rough_share_of_the_motion_along_the_path": 0.97, "atoms_around_the_adatom_A": "Ga 0.00 0.00 0.00; Ta 0.55 -1.42 -2.12; Ta -0.55 1.42 -2.12; Ta -2.32 -1.29 -1.97; Ta 2.32 1.29 -1.97; Ta 3.39 -1.35 -2.03; Ta -3.39 1.35 -2.03"}}, "clean_surface": {"work_function_eV": {"r²SCAN+rVV10": 4.99, "PBEsol": 4.88, "RPBE": 4.65}, "top_layer's_d_band_centre_from_the_Fermi_level_eV": {"r²SCAN+rVV10": {"Ta": 1.23}}}, "free_atom": {"moment_muB": {"r²SCAN+rVV10": 1.0, "PBEsol": 1.0, "RPBE": 1.0}}, "run_times": ["r²SCAN+rVV10 relaxation of a bulk metal in the DFT code (1 atoms): 12 s on 8 vCPUs (AMD EPYC).", "r²SCAN+rVV10 relaxation of a clean slab (64 atoms): 846 s on 16 vCPUs (AMD EPYC).", "search for sites and paths on the learned potential PET-MAD-S v1.6.0 (65 atoms): 69 s on 8 vCPUs (Intel Xeon).", "r²SCAN+rVV10 single points that steer the search in the DFT code, 3 runs (65 atoms): 13 to 32 s each on one H100.", "search for sites and paths on the learned potential PET-MAD-S v1.6.0, corrected to the DFT points so far, 2 runs (65 atoms): 144 to 180 s each on 8 vCPUs (AMD EPYC, Intel Xeon).", "r²SCAN+rVV10 points that settle a minimum, and its search for lower states, in the DFT code (65 atoms): 83 s on one H100.", "r²SCAN+rVV10 points that settle a saddle, and its search for lower states, in the DFT code (65 atoms): 67 s on one H100.", "r²SCAN+rVV10 single point of a clean slab, with the search for lower states, in the DFT code (64 atoms): 767 s on 16 vCPUs (AMD EPYC).", "r²SCAN+rVV10 states of a free atom in the DFT code (1 atoms): 423 s on 8 vCPUs (Intel Xeon).", "r²SCAN+rVV10 single points for the adatom's vibrations in the DFT code, 2 runs (65 atoms): 28 to 29 s each on one H100.", "PBEsol relaxation of a bulk metal in the DFT code (1 atoms): 8 s on 8 vCPUs (AMD EPYC).", "PBEsol relaxation of a clean slab, 2 runs (64 atoms): 30 to 420 s each on 16 vCPUs (AMD EPYC).", "PBEsol single point of a clean slab, with the search for lower states, in the DFT code (64 atoms): 391 s on 16 vCPUs (AMD EPYC).", "PBEsol states of a free atom in the DFT code (1 atoms): 41 s on 8 vCPUs (AMD EPYC).", "PBEsol points that settle a minimum, and its search for lower states, in the DFT code (65 atoms): 30 s on one H100.", "PBEsol points that settle a saddle, and its search for lower states, in the DFT code (65 atoms): 45 s on one H100.", "RPBE relaxation of a bulk metal in the DFT code (1 atoms): 9 s on 8 vCPUs (AMD EPYC).", "RPBE relaxation of a clean slab, 2 runs (64 atoms): 38 to 529 s each on 16 vCPUs (AMD EPYC).", "RPBE single point of a clean slab, with the search for lower states, in the DFT code (64 atoms): 413 s on 16 vCPUs (AMD EPYC).", "RPBE states of a free atom in the DFT code (1 atoms): 42 s on 8 vCPUs (AMD EPYC).", "RPBE points that settle a minimum, and its search for lower states, in the DFT code (65 atoms): 45 s on one H100.", "RPBE points that settle a saddle, and its search for lower states, in the DFT code (65 atoms): 43 s on one H100."]}